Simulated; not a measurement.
{"material": "amorphous Sc₀.₉Hf₀.₁O₁.₅₅ on InP", "family": "amorphous insulators on silicon, germanium and other cubic channels", "design": {"channel": "InP", "host": "Sc", "guest": "Hf", "share": 0.1, "nitrogen": 0}, "what": "one periodic stack of amorphous Sc₀.₉Hf₀.₁O₁.₅₅ and InP(001), with two interfaces", "formula": "Hf6In48Sc52O102P40", "method": "A stack is periodic, with two abrupt interfaces on InP(001), and has no native oxide, interlayer, hydrogen or fixed charge. Both of the channel's faces end in In. The insulator has just enough extra anions to take the electrons of the faces' cut bonds. The insulator was melted and quenched between the faces by the learned potential PET-MAD, with every mass set to 25 u, under restraints that keep the channel whole, its back bonds free of anions, the anions apart and the film unpolarised. Then r²SCAN relaxed it for up to about eight steps at one k-point, with the channel's inner planes held, and lined up the two sides by the potentials at their atoms. The insulator's edges are medians over 6 cells of the glass alone, which PET-MAD quenched and r²SCAN relaxed. They are from PBE0 with 1/ε∞ of exact exchange, in one snapshot of PET-MAD's zero-point and 300 K vibrations. The channel's edges are HSE06's at r²SCAN's lattice, with the valence edge raised as spin–orbit coupling raises r²SCAN's. The code is our DFT code, but for the channel's lattice and spin–orbit shift and the glass's ε∞, which are VASP's.", "check_against_measurements": {"summary": "This method failed its check, against internal photoemission from one group on 12 channels and photoemission from seven groups on silicon. Between channels, a change in the insulator's conduction edge over the channel's valence edge was 0.68 eV off (root mean square), where 0.5 was allowed and predicting no change gives 0.70. A change of insulator was 0.69 eV off for electrons, against 0.64, and 0.87 for holes, against 0.92. Without silica, both were about twice as far off as predicting no change. Against internal photoemission, the conduction edges of insulators other than silica lay 0.5 eV too low on silicon, on average, and 0.5 eV too high on germanium. Barriers for holes were 0.7 eV too high on average, and Al₂O₃'s and HfO₂'s on silicon 0.9 to 2.3 eV too high. Nine of the alloy channels weren't compared, SiGe among them. The channel's gap, which the barrier for electrons subtracts, is unchecked, as are the density, the permittivity and the bonds.", "properties": {}}, "caveats": ["The potential feels no long-range field, and it sets where the ions near the interface end up, and so the interface's dipole. Melting eight pairs again in r²SCAN moved their mean barriers by up to 0.7 eV, and the standard errors leave that out.", "A stack has a gap if r²SCAN gives it over 0.3 eV at its one k-point. The others are averaged in, and the mean is unsound if they are the majority.", "By our own rule, a cell is partly crystallised if its cations' strongest Bragg peak is over half a perfect crystal's. Glassy ones have 0.15 to 0.4 of it, and some lie between.", "The hybrid's gaps of these glasses can miss those of real films by about 2 eV either way. Silica's is 9.9 eV against a measured 8.9 (Afanas'ev and Stesmans, 2000)."], "this_stack": {"electron_barrier_ev": 2.652, "hole_barrier_ev": 1.866, "r2scan_gap_at_one_k_point_ev": 1.755}, "mean_of_all_stacks": {"electron_barrier_ev": 2.581, "hole_barrier_ev": 1.937, "percent_with_a_gap": 100.0}, "partly_crystallised": false, "strongest_bragg_peak_of_the_cations": 0.237, "mean_atom_of_the_channel_faces": {"bonds_to_insulator_anions": 2.125, "bonds_to_insulator_cations": 0.312, "bonds_along_the_face": 0.0, "share_with_under_four_bonds": 0.0}, "largest_force_left_ev_angstrom": 0.082, "quench_ps": 13.8, "structure_from_learned_potential": {"lattice_angstrom": [[11.81, 0.0, 0.0], [0.0, 11.81, 0.0], [0.0, 0.0, 33.415]], "sites_fractional": [["In", 0.0264, 0.028, 0.4528], ["In", 0.2418, 0.2329, 0.446], ["In", 0.9774, 0.4773, 0.432], ["In", 0.2644, 0.7629, 0.4348], ["In", 0.487, 0.9906, 0.4367], ["In", 0.759, 0.2605, 0.4451], ["In", 0.5121, 0.5264, 0.4486], ["In", 0.7604, 0.7196, 0.4462], ["P", 0.1314, 0.3681, 0.3967], ["P", 0.3723, 0.1305, 0.3961], ["P", 0.1193, 0.8873, 0.4002], ["P", 0.3875, 0.6294, 0.3958], ["P", 0.6181, 0.377, 0.4031], ["P", 0.8837, 0.1279, 0.4021], ["P", 0.6395, 0.8712, 0.4039], ["P", 0.8756, 0.6251, 0.3926], ["In", 0.9996, 0.248, 0.3531], ["In", 0.2472, 0.0012, 0.3532], ["In", 0.0051, 0.7575, 0.3533], ["In", 0.2547, 0.5027, 0.354], ["In", 0.5026, 0.256, 0.3542], ["In", 0.7572, 0.0033, 0.3563], ["In", 0.5093, 0.7568, 0.3534], ["In", 0.742, 0.4938, 0.3537], ["P", 0.125, 0.125, 0.3092], ["P", 0.375, 0.375, 0.3092], ["P", 0.125, 0.625, 0.3092], ["P", 0.375, 0.875, 0.3092], ["P", 0.625, 0.125, 0.3092], ["P", 0.875, 0.375, 0.3092], ["P", 0.625, 0.625, 0.3092], ["P", 0.875, 0.875, 0.3092], ["In", 0.0, 0.0, 0.2651], ["In", 0.25, 0.25, 0.2651], ["In", 0.0, 0.5, 0.2651], ["In", 0.25, 0.75, 0.2651], ["In", 0.5, 0.0, 0.2651], ["In", 0.75, 0.25, 0.2651], ["In", 0.5, 0.5, 0.2651], ["In", 0.75, 0.75, 0.2651], ["P", 0.125, 0.375, 0.2209], ["P", 0.375, 0.125, 0.2209], ["P", 0.125, 0.875, 0.2209], ["P", 0.375, 0.625, 0.2209], ["P", 0.625, 0.375, 0.2209], ["P", 0.875, 0.125, 0.2209], ["P", 0.625, 0.875, 0.2209], ["P", 0.875, 0.625, 0.2209], ["In", 0.0, 0.25, 0.1767], ["In", 0.25, 0.0, 0.1767], ["In", 0.0, 0.75, 0.1767], ["In", 0.25, 0.5, 0.1767], ["In", 0.5, 0.25, 0.1767], ["In", 0.75, 0.0, 0.1767], ["In", 0.5, 0.75, 0.1767], ["In", 0.75, 0.5, 0.1767], ["P", 0.125, 0.125, 0.1325], ["P", 0.375, 0.375, 0.1325], ["P", 0.125, 0.625, 0.1325], ["P", 0.375, 0.875, 0.1325], ["P", 0.625, 0.125, 0.1325], ["P", 0.875, 0.375, 0.1325], ["P", 0.625, 0.625, 0.1325], ["P", 0.875, 0.875, 0.1325], ["In", 0.0005, 0.0027, 0.0872], ["In", 0.25, 0.2506, 0.0869], ["In", 0.0006, 0.498, 0.088], ["In", 0.2452, 0.7559, 0.0895], ["In", 0.505, 0.0023, 0.0861], ["In", 0.7508, 0.2487, 0.0876], ["In", 0.5016, 0.5022, 0.0885], ["In", 0.748, 0.7526, 0.0869], ["P", 0.1228, 0.3723, 0.0413], ["P", 0.3827, 0.1338, 0.0402], ["P", 0.1204, 0.8726, 0.0431], ["P", 0.3786, 0.6373, 0.0481], ["P", 0.6309, 0.3796, 0.0434], ["P", 0.8831, 0.1348, 0.0405], ["P", 0.6356, 0.8848, 0.0385], ["P", 0.8796, 0.6285, 0.0446], ["In", 0.9914, 0.2673, 0.9905], ["In", 0.2626, 0.9858, 0.0044], ["In", 0.0065, 0.7341, 0.9948], ["In", 0.2402, 0.5222, 0.0063], ["In", 0.4803, 0.2899, 0.9975], ["In", 0.793, 0.9872, 0.9957], ["In", 0.49, 0.766, 0.001], ["In", 0.7782, 0.4862, 0.0014], ["O", 0.1059, 0.7981, 0.7967], ["Sc", 0.8991, 0.5184, 0.9162], ["O", 0.7527, 0.811, 0.9013], ["O", 0.8837, 0.2476, 0.7159], ["O", 0.857, 0.9005, 0.6024], ["Sc", 0.338, 0.9846, 0.5103], ["O", 0.9725, 0.2156, 0.4981], ["Sc", 0.2249, 0.5009, 0.497], ["Sc", 0.2703, 0.5963, 0.5926], ["Sc", 0.0092, 0.3545, 0.6889], ["O", 0.4904, 0.8396, 0.7048], ["O", 0.3683, 0.867, 0.9729], ["Sc", 0.5932, 0.0837, 0.5331], ["O", 0.9423, 0.9789, 0.7176], ["O", 0.5543, 0.6596, 0.958], ["O", 0.3236, 0.4545, 0.6226], ["Sc", 0.5452, 0.7399, 0.7981], ["O", 0.0106, 0.501, 0.8667], ["Sc", 0.9603, 0.218, 0.7696], ["Hf", 0.7408, 0.0459, 0.6109], ["Sc", 0.7414, 0.7662, 0.618], ["Hf", 0.061, 0.6356, 0.8306], ["O", 0.9457, 0.6639, 0.9386], ["Sc", 0.2931, 0.5338, 0.683], ["O", 0.3687, 0.4219, 0.9821], ["O", 0.3326, 0.8268, 0.8847], ["O", 0.3655, 0.8808, 0.4648], ["O", 0.908, 0.8752, 0.9726], ["Sc", 0.9378, 0.9095, 0.6615], ["O", 0.9581, 0.743, 0.8596], ["Sc", 0.4514, 0.1944, 0.7499], ["Hf", 0.8649, 0.1175, 0.5276], ["O", 0.7336, 0.0687, 0.8559], ["O", 0.8527, 0.3954, 0.465], ["Sc", 0.182, 0.7863, 0.6772], ["O", 0.9407, 0.9917, 0.8859], ["O", 0.0377, 0.5059, 0.49], ["O", 0.8165, 0.6068, 0.6299], ["O", 0.1584, 0.6498, 0.9745], ["O", 0.4164, 0.6721, 0.5859], ["O", 0.0241, 0.8103, 0.5483], ["Sc", 0.0702, 0.9022, 0.7493], ["Sc", 0.8104, 0.7216, 0.8305], ["O", 0.7205, 0.174, 0.4981], ["Sc", 0.6663, 0.0164, 0.7992], ["O", 0.8767, 0.0741, 0.6493], ["Sc", 0.0486, 0.6719, 0.5138], ["Sc", 0.9617, 0.3493, 0.8442], ["Sc", 0.3352, 0.6073, 0.7726], ["O", 0.5803, 0.1646, 0.7863], ["O", 0.1723, 0.6713, 0.4744], ["O", 0.5435, 0.9062, 0.7834], ["Sc", 0.8544, 0.8514, 0.5388], ["O", 0.8687, 0.7139, 0.497], ["O", 0.104, 0.2845, 0.814], ["O", 0.0214, 0.0869, 0.566], ["O", 0.843, 0.4796, 0.5513], ["O", 0.2253, 0.897, 0.7221], ["O", 0.0891, 0.2712, 0.7367], ["O", 0.182, 0.0873, 0.4808], ["Sc", 0.2614, 0.2903, 0.6217], ["Sc", 0.2097, 0.7193, 0.9211], ["Sc", 0.5707, 0.6891, 0.6961], ["O", 0.5197, 0.2973, 0.7092], ["O", 0.7243, 0.752, 0.5578], ["O", 0.7908, 0.8871, 0.8106], ["Sc", 0.9279, 0.8219, 0.9131], ["Sc", 0.0794, 0.5992, 0.7358], ["O", 0.9331, 0.5155, 0.7181], ["Sc", 0.386, 0.0726, 0.5947], ["O", 0.0317, 0.7504, 0.7058], ["O", 0.9996, 0.1637, 0.9377], ["O", 0.4059, 0.9363, 0.6313], ["Sc", 0.9486, 0.3876, 0.5191], ["O", 0.2059, 0.6795, 0.8589], ["O", 0.5512, 0.5222, 0.8914], ["O", 0.9122, 0.9746, 0.4966], ["O", 0.6906, 0.6409, 0.7964], ["O", 0.4969, 0.6399, 0.749], ["Sc", 0.8582, 0.6438, 0.6846], ["O", 0.2203, 0.6525, 0.6445], ["Sc", 0.4049, 0.6627, 0.8688], ["Sc", 0.201, 0.3669, 0.7633], ["O", 0.2084, 0.3254, 0.4963], ["Sc", 0.9721, 0.2322, 0.6098], ["O", 0.868, 0.3604, 0.794], ["O", 0.5624, 0.7304, 0.8594], ["O", 0.5737, 0.1335, 0.5911], ["O", 0.3548, 0.4517, 0.7428], ["O", 0.8174, 0.1855, 0.5814], ["O", 0.1683, 0.5806, 0.5472], ["O", 0.2487, 0.9716, 0.5606], ["Sc", 0.8004, 0.5258, 0.7623], ["O", 0.6477, 0.427, 0.7726], ["O", 0.4699, 0.0861, 0.4896], ["O", 0.3424, 0.6051, 0.9204], ["O", 0.0957, 0.8893, 0.6381], ["O", 0.8088, 0.802, 0.6737], ["O", 0.3604, 0.7748, 0.7959], ["O", 0.2427, 0.0526, 0.9472], ["Sc", 0.1035, 0.0257, 0.9139], ["Sc", 0.6623, 0.6636, 0.9084], ["Sc", 0.4918, 0.8265, 0.5955], ["O", 0.5579, 0.3452, 0.9452], ["Sc", 0.6099, 0.516, 0.8314], ["O", 0.1486, 0.4629, 0.7052], ["O", 0.9235, 0.6269, 0.7904], ["O", 0.7659, 0.5767, 0.8685], ["Sc", 0.5228, 0.4598, 0.7283], ["O", 0.6586, 0.104, 0.6693], ["O", 0.919, 0.4155, 0.9704], ["Sc", 0.7028, 0.2812, 0.7984], ["O", 0.288, 0.9901, 0.7934], ["O", 0.0458, 0.3182, 0.5643], ["Sc", 0.6711, 0.3908, 0.9056], ["O", 0.1932, 0.0416, 0.8628], ["O", 0.109, 0.2671, 0.6469], ["O", 0.6467, 0.6127, 0.476], ["O", 0.736, 0.9978, 0.5481], ["O", 0.1587, 0.5379, 0.7868], ["Hf", 0.3832, 0.9082, 0.7499], ["O", 0.7156, 0.5997, 0.714], ["O", 0.2724, 0.1957, 0.5728], ["O", 0.4741, 0.5503, 0.6784], ["O", 0.5206, 0.9957, 0.9099], ["O", 0.4372, 0.0493, 0.7214], ["O", 0.4711, 0.9567, 0.5527], ["Sc", 0.1355, 0.2011, 0.5338], ["O", 0.6481, 0.3531, 0.8475], ["O", 0.8039, 0.1105, 0.7757], ["O", 0.6196, 0.3939, 0.6334], ["O", 0.9295, 0.1791, 0.8444], ["Sc", 0.7751, 0.4518, 0.6083], ["O", 0.3954, 0.1955, 0.6403], ["Sc", 0.9002, 0.013, 0.8254], ["O", 0.3036, 0.2276, 0.7798], ["Sc", 0.5583, 0.2477, 0.6497], ["Hf", 0.19, 0.126, 0.8108], ["O", 0.1059, 0.8568, 0.9218], ["O", 0.2482, 0.6611, 0.7222], ["O", 0.0486, 0.0521, 0.7879], ["Sc", 0.5237, 0.9762, 0.6715], ["O", 0.5855, 0.7021, 0.635], ["O", 0.4438, 0.5686, 0.8203], ["Sc", 0.7284, 0.5994, 0.5315], ["Sc", 0.2397, 0.8526, 0.8316], ["Hf", 0.8632, 0.1526, 0.9005], ["O", 0.8421, 0.3263, 0.8964], ["O", 0.6303, 0.9127, 0.6243], ["Sc", 0.5227, 0.5468, 0.6157], ["Sc", 0.819, 0.1025, 0.7058], ["O", 0.384, 0.5036, 0.487], ["O", 0.8976, 0.3616, 0.6385], ["Sc", 0.3697, 0.9554, 0.9205], ["O", 0.7366, 0.5219, 0.9419], ["Sc", 0.467, 0.5141, 0.9441], ["Sc", 0.6747, 0.9654, 0.8992], ["O", 0.6363, 0.5326, 0.5736], ["O", 0.7572, 0.0667, 0.9395], ["Sc", 0.0947, 0.9365, 0.5798]]}, "structure_after_r2scan": {"lattice_angstrom": [[11.81, 0.0, 0.0], [0.0, 11.81, 0.0], [0.0, 0.0, 33.415]], "sites_fractional": [["In", 0.0109, 0.0291, 0.4568], ["In", 0.2417, 0.2325, 0.4512], ["In", 0.97, 0.4711, 0.4298], ["In", 0.2519, 0.7547, 0.4338], ["In", 0.4749, 0.9815, 0.438], ["In", 0.7482, 0.2416, 0.4453], ["In", 0.4967, 0.5063, 0.4468], ["In", 0.7455, 0.7038, 0.4477], ["P", 0.131, 0.3628, 0.3979], ["P", 0.3658, 0.1279, 0.3984], ["P", 0.1103, 0.8863, 0.4017], ["P", 0.3819, 0.625, 0.3957], ["P", 0.615, 0.3674, 0.4024], ["P", 0.8779, 0.1186, 0.4014], ["P", 0.6323, 0.8651, 0.4057], ["P", 0.8679, 0.6226, 0.3928], ["In", 0.9965, 0.2444, 0.3542], ["In", 0.2421, 0.9975, 0.3546], ["In", 0.0017, 0.7549, 0.354], ["In", 0.2504, 0.4979, 0.3543], ["In", 0.4968, 0.2494, 0.3543], ["In", 0.7514, 0.9964, 0.3565], ["In", 0.5051, 0.7531, 0.3541], ["In", 0.7382, 0.4888, 0.3539], ["P", 0.125, 0.125, 0.3092], ["P", 0.375, 0.375, 0.3092], ["P", 0.125, 0.625, 0.3092], ["P", 0.375, 0.875, 0.3092], ["P", 0.625, 0.125, 0.3092], ["P", 0.875, 0.375, 0.3092], ["P", 0.625, 0.625, 0.3092], ["P", 0.875, 0.875, 0.3092], ["In", 0.0, 0.0, 0.2651], ["In", 0.25, 0.25, 0.2651], ["In", 0.0, 0.5, 0.2651], ["In", 0.25, 0.75, 0.2651], ["In", 0.5, 0.0, 0.2651], ["In", 0.75, 0.25, 0.2651], ["In", 0.5, 0.5, 0.2651], ["In", 0.75, 0.75, 0.2651], ["P", 0.125, 0.375, 0.2209], ["P", 0.375, 0.125, 0.2209], ["P", 0.125, 0.875, 0.2209], ["P", 0.375, 0.625, 0.2209], ["P", 0.625, 0.375, 0.2209], ["P", 0.875, 0.125, 0.2209], ["P", 0.625, 0.875, 0.2209], ["P", 0.875, 0.625, 0.2209], ["In", 0.0, 0.25, 0.1767], ["In", 0.25, 0.0, 0.1767], ["In", 0.0, 0.75, 0.1767], ["In", 0.25, 0.5, 0.1767], ["In", 0.5, 0.25, 0.1767], ["In", 0.75, 0.0, 0.1767], ["In", 0.5, 0.75, 0.1767], ["In", 0.75, 0.5, 0.1767], ["P", 0.125, 0.125, 0.1325], ["P", 0.375, 0.375, 0.1325], ["P", 0.125, 0.625, 0.1325], ["P", 0.375, 0.875, 0.1325], ["P", 0.625, 0.125, 0.1325], ["P", 0.875, 0.375, 0.1325], ["P", 0.625, 0.625, 0.1325], ["P", 0.875, 0.875, 0.1325], ["In", 0.0015, 0.001, 0.0868], ["In", 0.25, 0.2493, 0.0868], ["In", 0.0004, 0.4967, 0.0876], ["In", 0.2457, 0.7551, 0.0894], ["In", 0.5057, 0.9998, 0.0861], ["In", 0.7514, 0.2476, 0.0874], ["In", 0.5027, 0.5004, 0.0885], ["In", 0.7489, 0.7511, 0.0869], ["P", 0.1187, 0.3665, 0.0409], ["P", 0.3803, 0.1281, 0.0407], ["P", 0.1174, 0.8672, 0.0426], ["P", 0.3766, 0.6326, 0.0483], ["P", 0.6301, 0.377, 0.0433], ["P", 0.881, 0.1301, 0.0399], ["P", 0.6341, 0.8797, 0.0381], ["P", 0.8781, 0.6256, 0.044], ["In", 0.9872, 0.26, 0.9892], ["In", 0.2619, 0.9785, 0.0044], ["In", 0.0041, 0.7284, 0.9931], ["In", 0.2378, 0.5167, 0.0072], ["In", 0.4777, 0.2833, 0.9992], ["In", 0.7921, 0.9804, 0.9952], ["In", 0.4888, 0.7577, 0.0008], ["In", 0.7765, 0.4835, 0.0004], ["O", 0.0982, 0.7826, 0.7974], ["Sc", 0.8927, 0.5074, 0.9147], ["O", 0.7416, 0.8014, 0.9045], ["O", 0.8768, 0.2197, 0.7148], ["O", 0.8394, 0.8675, 0.605], ["Sc", 0.3203, 0.9705, 0.5107], ["O", 0.9595, 0.1838, 0.4966], ["Sc", 0.2053, 0.4858, 0.4946], ["Sc", 0.2551, 0.5721, 0.5929], ["Sc", 0.9981, 0.3329, 0.6904], ["O", 0.4767, 0.815, 0.7048], ["O", 0.3689, 0.8614, 0.9737], ["Sc", 0.5755, 0.0618, 0.5359], ["O", 0.9206, 0.9422, 0.7181], ["O", 0.5477, 0.6489, 0.9575], ["O", 0.3059, 0.429, 0.6225], ["Sc", 0.5363, 0.7203, 0.7965], ["O", 0.0015, 0.4872, 0.8653], ["Sc", 0.9476, 0.1978, 0.7698], ["Hf", 0.7282, 0.016, 0.6137], ["Sc", 0.7271, 0.7308, 0.6167], ["Hf", 0.0538, 0.6209, 0.8292], ["O", 0.9394, 0.6523, 0.9383], ["Sc", 0.2809, 0.5123, 0.683], ["O", 0.3654, 0.4141, 0.984], ["O", 0.324, 0.8094, 0.8855], ["O", 0.3533, 0.8699, 0.4648], ["O", 0.9065, 0.8696, 0.9712], ["Sc", 0.9261, 0.8554, 0.6651], ["O", 0.9471, 0.7264, 0.8583], ["Sc", 0.4412, 0.1754, 0.7505], ["Hf", 0.8465, 0.0985, 0.5302], ["O", 0.7241, 0.0532, 0.8552], ["O", 0.8549, 0.371, 0.4598], ["Sc", 0.1833, 0.771, 0.6773], ["O", 0.9323, 0.9792, 0.8855], ["O", 0.0223, 0.4968, 0.489], ["O", 0.7626, 0.5548, 0.6148], ["O", 0.155, 0.6418, 0.9747], ["O", 0.4018, 0.6458, 0.5846], ["O", 0.0073, 0.7923, 0.5491], ["Sc", 0.0632, 0.8811, 0.7485], ["Sc", 0.804, 0.7012, 0.8267], ["O", 0.707, 0.1564, 0.4991], ["Sc", 0.656, 0.998, 0.7997], ["O", 0.8646, 0.0429, 0.6497], ["Sc", 0.0373, 0.6594, 0.5127], ["Sc", 0.9525, 0.3357, 0.8429], ["Sc", 0.3251, 0.5863, 0.7716], ["O", 0.5696, 0.146, 0.7875], ["O", 0.1632, 0.657, 0.4729], ["O", 0.537, 0.8861, 0.7825], ["Sc", 0.8369, 0.8292, 0.5393], ["O", 0.8549, 0.6957, 0.4977], ["O", 0.0938, 0.2678, 0.8145], ["O", 0.9986, 0.0674, 0.5688], ["O", 0.815, 0.4366, 0.5429], ["O", 0.2208, 0.8831, 0.722], ["O", 0.0779, 0.2539, 0.7376], ["O", 0.1764, 0.0774, 0.4836], ["Sc", 0.246, 0.2657, 0.6241], ["Sc", 0.2018, 0.7035, 0.92], ["Sc", 0.551, 0.6609, 0.694], ["O", 0.5097, 0.275, 0.7088], ["O", 0.702, 0.7282, 0.5568], ["O", 0.7809, 0.8689, 0.811], ["Sc", 0.9178, 0.8079, 0.9118], ["Sc", 0.0626, 0.5839, 0.7336], ["O", 0.9163, 0.4898, 0.7163], ["Sc", 0.3652, 0.0448, 0.5961], ["O", 0.0374, 0.7453, 0.7082], ["O", 0.9937, 0.153, 0.9367], ["O", 0.3897, 0.9059, 0.6313], ["Sc", 0.9416, 0.3641, 0.5144], ["O", 0.1983, 0.6616, 0.8583], ["O", 0.5438, 0.5081, 0.8914], ["O", 0.8947, 0.957, 0.4984], ["O", 0.6828, 0.6199, 0.793], ["O", 0.4863, 0.6169, 0.7482], ["Sc", 0.8149, 0.5436, 0.6704], ["O", 0.2116, 0.6331, 0.6444], ["Sc", 0.3962, 0.645, 0.8681], ["Sc", 0.1902, 0.3503, 0.7638], ["O", 0.1713, 0.3129, 0.5], ["Sc", 0.9499, 0.2131, 0.612], ["O", 0.856, 0.3441, 0.7926], ["O", 0.5555, 0.7111, 0.8574], ["O", 0.5533, 0.1051, 0.594], ["O", 0.3434, 0.432, 0.7422], ["O", 0.792, 0.1711, 0.5847], ["O", 0.1573, 0.5658, 0.5456], ["O", 0.2284, 0.9544, 0.5615], ["Sc", 0.7884, 0.5019, 0.7612], ["O", 0.6354, 0.4039, 0.7744], ["O", 0.4544, 0.0718, 0.4922], ["O", 0.3346, 0.5897, 0.9203], ["O", 0.0811, 0.8637, 0.6391], ["O", 0.8206, 0.7151, 0.6684], ["O", 0.3528, 0.7561, 0.7959], ["O", 0.2346, 0.038, 0.9468], ["Sc", 0.0948, 0.0101, 0.9142], ["Sc", 0.6541, 0.6523, 0.9074], ["Sc", 0.4789, 0.7987, 0.595], ["O", 0.5517, 0.3338, 0.9461], ["Sc", 0.5994, 0.4983, 0.8312], ["O", 0.1332, 0.4453, 0.7047], ["O", 0.9159, 0.6068, 0.7882], ["O", 0.7574, 0.5654, 0.8672], ["Sc", 0.5208, 0.4381, 0.7269], ["O", 0.6466, 0.0752, 0.67], ["O", 0.9147, 0.408, 0.9695], ["Sc", 0.692, 0.2606, 0.8007], ["O", 0.2796, 0.9725, 0.7939], ["O", 0.0157, 0.2927, 0.5644], ["Sc", 0.6642, 0.3777, 0.9064], ["O", 0.1832, 0.0235, 0.8625], ["O", 0.0887, 0.2471, 0.6469], ["O", 0.6307, 0.5929, 0.4753], ["O", 0.7227, 0.9775, 0.5504], ["O", 0.1464, 0.5233, 0.7851], ["Hf", 0.3743, 0.8905, 0.7506], ["O", 0.6821, 0.5376, 0.7088], ["O", 0.254, 0.1759, 0.5748], ["O", 0.4585, 0.5248, 0.6766], ["O", 0.5118, 0.9842, 0.9083], ["O", 0.4311, 0.0295, 0.7219], ["O", 0.4537, 0.9352, 0.5534], ["Sc", 0.1177, 0.178, 0.5366], ["O", 0.6394, 0.3371, 0.849], ["O", 0.7938, 0.0894, 0.7757], ["O", 0.5954, 0.3599, 0.6292], ["O", 0.9148, 0.1654, 0.8424], ["Sc", 0.7422, 0.3934, 0.5967], ["O", 0.3756, 0.1648, 0.6423], ["Sc", 0.8893, 0.9957, 0.825], ["O", 0.2916, 0.2092, 0.7793], ["Sc", 0.5397, 0.2168, 0.6503], ["Hf", 0.1796, 0.1085, 0.8106], ["O", 0.0972, 0.8404, 0.9209], ["O", 0.2393, 0.642, 0.7215], ["O", 0.0376, 0.0364, 0.7872], ["Sc", 0.5084, 0.9509, 0.6715], ["O", 0.568, 0.6751, 0.6332], ["O", 0.4339, 0.5493, 0.82], ["Sc", 0.7062, 0.5708, 0.5315], ["Sc", 0.2324, 0.8367, 0.8319], ["Hf", 0.8574, 0.141, 0.8998], ["O", 0.8366, 0.3149, 0.896], ["O", 0.6184, 0.8826, 0.6269], ["Sc", 0.5097, 0.5173, 0.6131], ["Sc", 0.8097, 0.0736, 0.7055], ["O", 0.3574, 0.448, 0.4752], ["O", 0.8739, 0.3554, 0.64], ["Sc", 0.3619, 0.9417, 0.92], ["O", 0.7307, 0.5113, 0.9409], ["Sc", 0.4611, 0.5025, 0.9444], ["Sc", 0.6673, 0.9562, 0.9005], ["O", 0.6, 0.4872, 0.5644], ["O", 0.7507, 0.0606, 0.9394], ["Sc", 0.0749, 0.9163, 0.582]]}, "definitions": "The barrier for holes is the channel's valence edge less the insulator's, and that for electrons is the insulator's conduction edge less the channel's. By our own rule, the glass's valence edge passes over one filled level for every 20 anions, which in oxides usually puts it 0.2 to 0.7 eV under the highest, and with nitrogen can put it further. Its conduction edge passes over up to as many empty levels that are spread over fewer than ten atoms.", "run_times": ["r²SCAN and HSE06 on the channel's crystal in our DFT code (8 atoms): 28 s on 16 vCPUs (AMD EPYC).", "melt, quench and vibrations of the glass with PET-MAD, 6 runs (102 atoms): 848 to 882 s each on 4 vCPUs (Intel Xeon).", "r²SCAN relaxation of the glass in our DFT code, 6 runs (102 atoms): 96 to 300 s each on 16 vCPUs (AMD EPYC, Intel Xeon).", "levels of the glass in our DFT code, once with HSE06 and twice with dielectric-dependent PBE0, 6 runs (102 atoms): 408 to 604 s each on 16 vCPUs (AMD EPYC, Intel Xeon).", "melt and quench of the insulator on the channel with PET-MAD, 10 runs (248 atoms): 587 to 1,002 s each on 16 vCPUs (AMD EPYC, Intel Xeon).", "r²SCAN relaxation of the stack in our DFT code, 10 runs (248 atoms): 270 to 643 s each on 16 vCPUs (AMD EPYC, Intel Xeon)."]}